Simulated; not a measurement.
{"formula": "PtAs2", "space_group": "Pa-3", "property": "sound speeds, the Debye temperature, and rough estimates of the thermal conductivity", "method": {"name": "Christoffel's equation for sound, starting from the crystal as relaxed in LAK", "program": "VASP 6.6.1", "run_in": "LAK", "by_quantity": ["Debye temperature, longitudinal speed of sound, transverse speed of sound: LAK, from the elastic constants"], "in_general": "The elastic constants, from strained cells in the ground state's own method, give the speeds and the Debye temperature. Cahill's model gives the conductivity of a glass, and Slack's formula a rough one for the crystal, with no scattering calculated and the anharmonicity guessed from Poisson's ratio. In our test on 51 measured crystals, with r²SCAN's elastic constants, Slack's was typically off by a factor of 2.6, either way. The ground state's own program gives the stresses. Our own scripts fit the elastic constants to them, and apply the published formulas."}, "values": {"longitudinal_sound_speed_of_a_polycrystal_in_km/s": 4.99, "shear_sound_speed_of_a_polycrystal_in_km/s": 3.03, "Debye_mean_of_the_sound_speeds_in_km/s": 3.32, "highest_sound_speed_in_any_direction_in_km/s": 5.44, "lowest_sound_speed_in_any_direction_in_km/s": 2.71, "acoustic_impedance_of_a_polycrystal_in_MRayl": 50.6, "Debye_temperature_from_the_elastic_constants_in_K": 372, "least_lattice_thermal_conductivity_at_300_K_by_Cahill's_model_in_W/(m_K)": 0.79, "lattice_thermal_conductivity_at_300_K_by_Slack's_formula_in_W/(m_K)": 19.0}, "structure": {"cell": {"a": 6.091}, "sites": [["Pt", "4a", 0, 0, 0], ["As", "8c", 0.3847, 0.3847, 0.3847]], "relaxed_in": "LAK", "starting_structure": "a measured one from the Crystallography Open Database"}, "notes_on_the_results": {"notes": ["Sound, from the elastic constants by VASP's LAK: in a polycrystal 4.99 km/s lengthwise and 3.03 in shear, from a bulk modulus of 128 GPa, a shear modulus of 93.2 GPa and a density of 10.14 g/cm³. Its acoustic impedance is 50.6 MRayl.", "The three waves' speeds in km/s are 5.44, 2.71 and 2.71 along a. Over all directions they range from 2.71 to 5.44.", "Debye temperature: 372 K, from a mean speed of 3.32 km/s, which is over the single crystal's directions and weights the slowest waves most.", "Cahill's model gives 0.79 W/(m K) at 300 K for the conductivity that its lattice would have as a glass, which is roughly the least that it could have.", "Slack's formula gives 19 W/(m K) at 300 K, for 12 atoms in the primitive cell and a Grüneisen parameter of 1.31, which is only guessed from Poisson's ratio, 0.21. No scattering of phonons was calculated."]}, "run_times": {"this_calculation": ["The learned potential PET-OMat, finite-difference Hessian to precondition DFT's relaxation, 2 runs (12 atoms): 12 to 13 s each on 4 vCPUs (AMD EPYC).", "VASP, LAK relaxation in a fixed cell for the elastic constants, 2 runs (12 atoms, 10×10×10 k-mesh, 3 steps): 17 to 39 min each on 32 vCPUs (AMD EPYC).", "Together these used 30 vCPU-hours."]}}